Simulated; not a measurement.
{"formula": "CaLa5Ag6", "space_group": "Cmmm", "property": "orbital make-up of the electronic states", "method": {"name": "r²SCAN, with Löwdin's projections of the states", "program": "our DFT code", "known_error": "In our tests on 61 crystals, our DFT code and VASP agreed within 0.05 eV on a centre and 1 point on a share nine times in ten, but another choice of orbitals often changes a share by 10 to 60% of itself, and typically moves a centre by 0.1 eV, or by 0.3 for an early metal's d and 0.7 for a metal's p."}, "notes": ["Our DFT code projects the states on free atoms' orbitals, made orthogonal by Löwdin's method, and our own script averages over energy, so counts and shares are approximate.", "A shell's centre is the mean energy of the middle 80% of its filled states, over all its element's atoms, and its marks are the means around their 10% and 90% points. Its count includes its share of the bonds, so a formally empty shell has one too.", "Energies are from the Fermi level, and states are counted down to −12 eV, or −17 for La 5d. A shell may have gaps between its marks, so its centre is a mean and needn't be a level. Weight in a distant band can pull a mark far out, and the centre too.", "Densities of states are of both spins, and are converged to about 5%, except beside narrow peaks and in dips. Those at the Fermi level are averaged over about 0.1 eV, so beside a steep edge they take in its tail.", "The rest of the states lies in shells that aren't named, such as most elements' outer s, or in no orbital, as between the atoms. Most metals' empty p shells aren't projected on, so their neighbours' counts and shares take in part of that weight.", "The empty d shell of Ca is projected on for the shares, and not for the counts.", "The d shells of Ca and La are wide enough to take in part of the neighbours' states, so their weight in the filled states and at the Fermi level can be too high.", "The f shell of La is empty in the free atom, so its count is mixed in from other states, and its weight in the filled states and at the Fermi level depends much on the projection."], "values": {"filled_shells": {"La 5d": {"electrons_per_atom": 2.3, "centre_eV": -1.7, "lower_mark_eV": -4.9, "upper_mark_eV": -0.2}, "La 4f": {"electrons_per_atom": 0.1, "centre_eV": -1.57, "lower_mark_eV": -5.1, "upper_mark_eV": -0.1}, "Ag 4d": {"electrons_per_atom": 9.7, "centre_eV": -5.04, "lower_mark_eV": -5.3, "upper_mark_eV": -4.7}}, "states_at_the_fermi_level_per_eV_per_atom": 0.78, "mean_states_per_eV_per_atom_in_ranges_from_the_fermi_level": {"−1.5 to 0 eV": 0.59, "−0.3 to 0 eV": 0.85, "0 to 0.3 eV": 0.84, "0 to 1.5 eV": 1.18}, "shares_at_the_fermi_level_percent": {"La 5d": 60, "La 4f": 7, "Ca 3d": 5, "Ag 4d": 4, "the rest": 24}, "states_at_the_fermi_level_per_eV_per_atom_of_its_element": {"Ca 3d": 0.43, "La 5d": 1.13, "La 4f": 0.13, "Ag 4d": 0.066}}, "structure": {"cell": {"a": 5.379, "b": 16.127, "c": 7.565}, "sites": [["Ca", "2a", 0, 0, 0], ["La", "2d", 0, 0, 0.5], ["La", "4i", 0, 0.3367, 0], ["La", "4j", 0, 0.332, 0.5], ["Ag", "4l", 0, 0.5, 0.2533], ["Ag", "8n", 0, 0.1662, 0.2458]], "relaxed_in": "r²SCAN", "starting_structure": "a calculated one from the Alexandria database"}, "ground_state": {"method": "r²SCAN", "program": "our DFT code", "energy_above_hull_meV_per_atom": 9, "magnetic_order": "none"}, "notes_on_the_results": {"notes": ["Within 1.5 eV of the Fermi level the density of states, per eV and atom and averaged over about 0.1 eV, is highest (2.73) at the upper end of that range. Within 1.5 eV of the Fermi level it is lowest (0.15) at the lower end of that range."]}, "run_times": {"this_property": ["Our DFT code, r²SCAN single point with density of states, 2 runs (12 atoms, 245 k-points, 1,521-point k-mesh for the density of states): 53 s to 1.7 min each on 16 vCPUs.", "Of these, the runs added for the analysis of the shells (methods run: r²SCAN) used 14 vCPU-minutes.", "Of these, the runs added for the analysis of the Fermi level (methods run: r²SCAN) used 28 vCPU-minutes.", "A calculation may also rest on runs that weren't added for it."]}}